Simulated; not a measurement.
{"formula": "La2Si2O7", "space_group": "P2_1/c", "property": "dielectric response", "method": {"name": "r²SCAN perturbation theory, at 0 K", "program": "dft", "known_error": "In our tests against measurements, in r²SCAN, electronic permittivities of main-group and closed-shell compounds were typically 4% too high (65 crystals), and static ones under 20 were 4% off (85, mostly measured at room temperature)."}, "notes": ["The indices and the reflectance, at normal incidence, hold well below the gap and above the vibrations, and the polarisability is by Clausius and Mossotti's relation. A single permittivity is a mean over directions, and the single index and the reflectance follow from the mean electronic permittivity. The principal indices are listed lowest first, and the birefringence is their spread.", "Tensors have x along a and y in the plane of a and b, and a Born tensor is that of the atom at its site's listed position, with a row for each direction of the field. An element's sites are numbered in the structure's order.", "The listed frequencies are harmonic, at Γ and transverse, with each degenerate set given once. Stability away from Γ wasn't calculated.", "The remaining notes are on the crystal's structure and ground state.", "A crystal with this formula and space group has been made, but this one began from another, predicted structure, and needn't have the same arrangement of atoms.", "The gap in r²SCAN is typically 20 to 30% too narrow, by our tests."], "caution": "The crystal's structure or ground state is in some doubt; see the notes after the results.", "values": {"static_permittivity": 11.3, "electronic_permittivity": 3.21, "ionic_permittivity": 8.04, "refractive_index": 1.79, "principal_refractive_indices": [1.743, 1.817, 1.817], "birefringence": 0.074, "reflectance_below_the_gap": 0.081, "electronic_polarisability_Å3_per_formula_unit": 16.2, "static_permittivity_tensor": [[10.9, 0, -0.7], [0, 11.1, 0], [-0.7, 0, 11.8]], "electronic_permittivity_tensor": [[3.04, 0, 0.04], [0, 3.3, 0], [0.04, 0, 3.3]], "born_charges_e": [{"site": "La", "mean": 4.05, "tensor": [[3.45, -0.15, 0.07], [-0.18, 4.39, 0.14], [0.06, 0.14, 4.3]]}, {"site": "Si", "mean": 3.47, "tensor": [[3.59, -0.02, 0.03], [0.04, 3.42, 0.04], [0.09, -0.03, 3.42]]}, {"site": "O1", "mean": -2.03, "tensor": [[-1.73, 0.68, 0.51], [0.76, -2.57, -0.78], [0.54, -0.8, -1.8]]}, {"site": "O2", "mean": -2.19, "tensor": [[-2.24, -0.81, -0.42], [-0.75, -2.12, 0.23], [-0.44, 0.27, -2.2]]}, {"site": "O3", "mean": -2.18, "tensor": [[-1.98, 0.16, 0.69], [0.15, -2.49, -0.2], [0.7, -0.24, -2.06]]}, {"site": "O4", "mean": -2.14, "tensor": [[-1.95, -0.5, -0.62], [-0.53, -1.92, -0.11], [-0.67, 0, -2.55]]}], "infrared_active_frequencies_cm-1": [66, 67, 99, 129, 140, 151, 152, 159, 168, 186, 191, 222, 223, 277, 280, 363, 381, 403, 456, 458, 469, 477, 499, 536, 547, 827, 828, 872, 896, 914, 929, 1025, 1062], "permittivity_that_each_adds": [0.0, 0.27, 0.1, 0.63, 0.1, 0.25, 0.28, 0.29, 1.72, 0.25, 0.13, 0.79, 0.8, 0.61, 0.32, 0.0, 0.0, 0.0, 0.09, 0.02, 0.18, 0.18, 0.16, 0.01, 0.07, 0.0, 0.15, 0.17, 0.29, 0.01, 0.1, 0.05, 0.02], "other_optical_frequencies_cm-1": [46, 56, 90, 131, 138, 175, 179, 189, 203, 220, 263, 274, 311, 321, 346, 361, 365, 398, 455, 458, 494, 541, 633, 634, 870, 885, 903, 913, 927, 942], "highest_polar_longitudinal_frequency_cm-1": 1082}, "measured": ["Measured on La2Si2O7 (phase not stated): refractive index 1.752 (at 589 nm, least principal value).", "Measured on La2Si2O7 (phase not stated): refractive index 1.762 (at 589 nm, greatest principal value)."], "structure": {"cell": {"a": 4.713, "b": 11.574, "c": 5.885, "beta": 95.57}, "sites": [["La", "4e", 0.3769, 0.1478, 0.5942], ["Si", "4e", 0.1382, 0.6086, 0.3656], ["O", "2a", 0, 0, 0], ["O", "4e", 0.1194, 0.1938, 0.2323], ["O", "4e", 0.2839, 0.5556, 0.1463], ["O", "4e", 0.3681, 0.6773, 0.5384]], "relaxed_in": "r²SCAN", "starting_structure": "a calculated one from the Open Quantum Materials Database"}, "ground_state": {"method": "r²SCAN", "program": "dft", "energy_above_hull_meV_per_atom": 57, "magnetic_order": "none"}, "notes_on_the_results": {"notes": ["Of the 8.04 that the ions add to the mean permittivity, 1.72 comes from the vibration at 168 cm⁻¹ (kinetic energy 52% O, 34% La and 14% Si), 0.80 from that at 223 cm⁻¹ (64% O, 22% Si and 14% La) and 0.79 from that at 222 cm⁻¹ (68% O and 23% La). The lowest vibration that adds 0.1 or more is at 67 cm⁻¹ (81% O), and adds 0.27. The polar vibrations' mean frequency, weighted by what each adds and taken over inverse squares, is 173 cm⁻¹.", "The lowest optical vibration's kinetic energy is 76% La and 17% O, and the highest one's 80% O and 20% Si.", "The structure's symmetry forbids piezoelectricity.", "The remaining notes are on the crystal's structure and ground state.", "The crystal lies 57 meV per atom above another structure of this formula, in space group P4_1."]}, "run_times": {"this_property": ["r²SCAN DFPT Γ-point phonons, permittivity and Born charges with their ground state (22 atoms, 30 k-points, further k-points of its own for the field's response): 48 s on 16 vCPUs (AMD EPYC)."]}}